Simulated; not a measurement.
{"formula": "Cu3GeO4", "space_group": "Pmn2_1", "property": "band gap", "method": {"name": "HSE06, without phonons or spin–orbit coupling", "program": "The DFT code for HSE06 without symmetry, with its own PAW data, and the DFT code for the rest", "known_error": "In our tests on nine magnetic oxides of copper, HSE06's gap was always wider than the measured one, by 1.4 eV on average."}, "notes": ["The least direct gap is taken within one spin.", "HSE06's band edges were sought on its k-mesh, at points where the ground state's bands lie at or near their edges, and where its own levels pointed to a narrower gap. So a place that symmetry doesn't fix is usually taken from those bands, and is only rough.", "Coordinates of k are in the reciprocal axes of the conventional cell.", "The remaining notes are on the crystal's structure and ground state.", "r²SCAN binds monovalent Cu in oxides too weakly against divalent Cu and the metal, by about 0.1 eV for each Cu atom in our test against measurement. So it makes Cu₂O unstable against CuO and Cu, though the real one is stable.", "Without a U, r²SCAN can turn an insulating oxide or halide with moments into a metal.", "r²SCAN can give a metal moments that are too large, or that the real one lacks, and can choose the wrong order."], "caution": "The crystal's structure or ground state is in some doubt; see the notes after the results.", "structure": {"cell": {"a": 6.423, "b": 5.471, "c": 5.244}, "sites": [["Cu", "2a", 0, 0.2342, 0], ["Cu", "4b", 0.2159, 0.6329, 0.0065], ["Ge", "2a", 0, 0.8781, 0.4553], ["O", "2a", 0, 0.1817, 0.5607], ["O", "2a", 0, 0.8695, 0.113], ["O", "4b", 0.2136, 0.709, 0.5709]], "relaxed_in": "r²SCAN", "starting_structure": "a calculated one from the Alexandria database"}, "values": {"band_gap_eV": 0.55, "gap_type": "indirect", "valence_top_at": "zone-boundary point k = (0, 0.5, 0)", "conduction_bottom_at": "near k = (0, 0.13, 0)", "least_direct_gap_eV": 0.67, "least_direct_gap_at": "near k = (0, 0.18, 0)", "sizes_of_the_largest_moments_within_atomic_spheres_μB": {"Cu": 0.59}}, "ground_state": {"method": "r²SCAN", "program": "dft", "energy_above_hull_meV_per_atom": 117, "band_gap_eV": 0.0, "magnetic_order": "ferromagnetic", "kind_of_order_is_decided_in_this_method": false}, "notes_on_the_results": {"notes": ["Both edges belong to the minority spin.", "HSE06 was run without symmetry, from five starts, in each of which it was first converged with the atoms moved at random by about 0.03 Å in each coordinate.", "All five reached the state that is given.", "That state lies 0.09 meV per atom below the one that HSE06 reaches from the usual start, with symmetry, on the same structure.", "Further starts, or a larger cell, might reach a lower state.", "The structure wasn't relaxed in HSE06's state, and any distortion would change the gap.", "If that state has less symmetry than the structure, an edge may lie at only some of the k-points that the structure makes equivalent.", "By its k-mesh, a band edge or the least direct gap may lie up to 0.1 eV beyond the one that was found, between the k-points that were calculated.", "The structure was relaxed as a metal's, since r²SCAN leaves it no gap.", "The remaining notes are on the crystal's structure and ground state.", "The magnetic order is undecided, since the lowest states are too close to rank with confidence."]}, "run_times": {"this_property": ["HSE06 single point with band energies, 3 runs (16 atoms, 5×5×5 k-mesh, spin-polarised): from 2.3 min (bands at 11 k-points) to 5.0 min (bands at 12 k-points) on 16 vCPUs (AMD EPYC), summing to 10 min.", "PBEsol+U single point, 2 runs (16 atoms, 3×3×3 k-mesh, spin-polarised): 8 to 9 s each on 4 vCPUs (AMD EPYC).", "PBEsol+U search for the lowest filling of the orbitals (16 atoms, 3×3×3 k-mesh, spin-polarised, light settings): 45 s on 4 vCPUs (Intel Xeon Platinum 8488C).", "HSE06 single point with band energies (16 atoms, 5×5×5 k-mesh, bands at 12 k-points, spin-polarised): 18 min on 16 vCPUs (AMD EPYC).", "HSE06 single point with band energies (16 atoms, 5×5×5 k-mesh, spin-polarised, from the usual start, bands at 35 k-points): 8.4 min on 16 vCPUs (Intel Xeon).", "HSE06 search for a lower state (16 atoms, 5×5×5 k-mesh, spin-polarised, without symmetry, with all 5 starts and their SCFs on moved atoms, bands at 106 k-points): 2.1 h on 16 vCPUs (Intel Xeon).", "Together these used 44 vCPU-hours."]}}